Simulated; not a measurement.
{"formula": "NaTl2ScCl6", "space_group": "P2_1/c", "property": "band gap", "method": {"name": "HSE06, without phonons or spin–orbit coupling, but for the values that name the coupling", "program": "dft"}, "notes": ["HSE06's band edges were sought on its k-mesh, at points where the ground state's bands lie at or near their edges, and where its own levels pointed to a narrower gap. So a place that symmetry doesn't fix is usually taken from those bands, and is only rough.", "The change that spin–orbit coupling makes to the gap is from HSE06 made self-consistent with it.", "In our tests on five halides of Tl or Pb, HSE06's gap with the coupling was 0.4 to 1.0 eV narrower than the measured one.", "Coordinates of k are in the reciprocal axes of the conventional cell."], "structure": {"cell": {"a": 7.104, "b": 7.254, "c": 12.409, "beta": 124.57}, "sites": [["Na", "2a", 0, 0, 0], ["Tl", "4e", 0.2372, 0.0523, 0.7495], ["Sc", "2d", 0.5, 0, 0.5], ["Cl", "4e", 0.1831, 0.194, 0.467], ["Cl", "4e", 0.277, 0.7174, 0.4691], ["Cl", "4e", 0.3266, 0.0065, 0.2611]], "relaxed_in": "r²SCAN+rVV10", "starting_structure": "a calculated one from the Alexandria database"}, "values": {"band_gap_eV": 4.73, "gap_type": "indirect", "valence_top_at": "near k = (0, 0.34, 0)", "conduction_bottom_at": "zone-boundary point k = (0.5, 0, 0)", "least_direct_gap_eV": 4.81, "least_direct_gap_at": "Γ", "band_gap_with_spin_orbit_eV": 4.63, "least_direct_gap_with_spin_orbit_eV": 4.75}, "ground_state": {"method": "r²SCAN+rVV10", "program": "dft", "energy_above_hull_meV_per_atom": 0, "band_gap_eV": 3.81, "band_gap_with_spin_orbit_eV": 3.77, "magnetic_order": "none"}, "notes_on_the_results": {"on_the_method": {"known_error": "In our tests on ten ionic halides to which it gave 4 to 6 eV, HSE06 was 1.1 to 2.6 eV narrower than the measured band gap."}}, "run_times": {"this_property": ["HSE06 single point with band energies, 2 runs (20 atoms): 22 s (8 k-points, bands at 2 k-points) and 40 s (12 k-points, bands at 9 k-points) on 16 vCPUs (Intel Xeon).", "HSE06+SOC single point with band energies (20 atoms, 8 k-points, bands at 2 k-points): 2.5 min on 32 vCPUs (Intel Xeon).", "Together these used 95 vCPU-minutes."]}}